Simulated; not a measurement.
{"formula": "CoNiPt4", "space_group": "P4/mmm", "property": "electric field gradients and quadrupole couplings", "method": {"name": "r²SCAN", "program": "our DFT code", "known_error": "These runs use our DFT code's usual PAW data, as the ground state did."}, "notes": ["The gradients are for atoms at rest. Vzz is the tensor's principal value of largest size. A coupling is the size of eQVzz/h, for the isotope's tabulated quadrupole moment Q (Stone, IAEA, INDC(NDS)-0833, 2021). A site's number counts its element's sites in the structure's order.", "Spin–orbit coupling is left out, which can move the gradients at and beside Pt. In our tests it moved some heavy elements' by next to nothing, and Bi's in Bi₂Se₃ by over half.", "The gradients are those of the magnetic state, whose order, uneven filling of the orbitals or slight distortion can give a site a gradient or an asymmetry that the structure's symmetry forbids. Where it makes a site's atoms differ, the largest is given. An NQR line leaves out the hyperfine field of that order, which would split it.", "The remaining notes are on the crystal's structure and ground state.", "r²SCAN puts the magnetic metals Cr, Fe and Co too low in energy beside many of their compounds, so one that has been made can seem unstable, most of all where that element is among its competing phases.", "r²SCAN can give a metal moments that are too large, or that the real one lacks, and can choose the wrong order."], "caution": "Some of these results are doubtful; see the notes after them.", "values": {"sites": {"Co": {"Vzz_1e21_V_per_m2": -6.56, "asymmetry": 0.0, "isotope": "59Co", "quadrupole_coupling_size_MHz": 66.6, "highest_NQR_line_MHz": 14.3}, "Ni": {"Vzz_1e21_V_per_m2": 4.16, "asymmetry": 0.0, "isotope": "61Ni", "quadrupole_coupling_size_MHz": 16.3, "highest_NQR_line_MHz": 8.14}, "Pt1": {"Vzz_1e21_V_per_m2": 4.02, "asymmetry": 0.0, "Vzz_axis": "along c"}, "Pt2": {"Vzz_1e21_V_per_m2": 4.97, "asymmetry": 0.0, "Vzz_axis": "along c"}}}, "structure": {"cell": {"a": 2.722, "c": 11.287}, "sites": [["Co", "1a", 0, 0, 0], ["Ni", "1d", 0.5, 0.5, 0.5], ["Pt", "2g", 0, 0, 0.3451], ["Pt", "2h", 0.5, 0.5, 0.1588]], "relaxed_in": "r²SCAN", "starting_structure": "a calculated one from the Alexandria database"}, "ground_state": {"method": "r²SCAN", "program": "our DFT code", "energy_above_hull_meV_per_atom": 4, "magnetic_order": "ferromagnetic"}, "notes_on_the_results": {"notes": ["By Löwdin's projections in our DFT code, Pt1's d orbitals hold 9.01 electrons, and dxy + dx²−y² − (dxz + dyz)/2 − dz² is −0.06, with z along the axis of Vzz; Pt2's d orbitals hold 9.01 electrons, and dxy + dx²−y² − (dxz + dyz)/2 − dz² is −0.05, with z along the axis of Vzz. These counts move charge from anions to cations, so they compare only between sites with like neighbours, and to about 0.03 electron. A positive imbalance makes Vzz more positive, but uneven p orbitals, which aren't counted, often outweigh it.", "The gradient at Pt1 and Pt2 is what is left of large parts that cancel.", "The gradient at Ni is less sure than the known error says. In our repeats of gradients over 0.3 × 10²¹ V/m² that passed our other checks, our DFT code's and VASP's sizes differed by over a quarter at 17 of 48 sites of Ni, against 4% of the sites of most other elements.", "At Co and Ni, a coarser mesh of k-points may change the gradient by up to a quarter, or by 0.04 × 10²¹ V/m² where it is small.", "We haven't compared a gradient at Pt1 and Pt2 with measurement, so the known error doesn't cover it."]}, "run_times": {"this_property": ["Our DFT code, r²SCAN single point with electric field gradients (6 atoms, 4,410 k-points, spin-polarised): 1.9 min on 4 vCPUs (Intel Xeon).", "Our DFT code, r²SCAN single point with electric field gradients on a coarser k-mesh as a check (6 atoms, 2,312 k-points, spin-polarised): 2.4 min on 4 vCPUs (Intel Xeon).", "Our DFT code, r²SCAN single point (6 atoms, 1,296 k-points, spin-polarised): 2.0 min on 4 vCPUs (AMD EPYC).", "Together these used 25 vCPU-minutes."]}}